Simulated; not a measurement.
{"formula": "MnGa2AlS6", "space_group": "C2/c", "property": "band gap and magnetic moments under pressure", "method": {"name": "r²SCAN, from cells of slightly less and more volume with the shape and atoms relaxed, at 0 K", "program": "dft", "known_error": "In our tests of r²SCAN on nine mostly stiff crystals without moments, the gap's dE/d ln V was on average 1.0 eV from the measured one and its dE/dP 7 meV per GPa, though a soft crystal's error per GPa can be many times that, and those tests say nothing of a magnet's slopes."}, "notes": ["The remaining notes are on the crystal's structure and ground state.", "r²SCAN can choose the wrong magnetic order, or give one to a crystal that really has none."], "caution": "Some of these results are doubtful; see the notes after them.", "structure": {"cell": {"a": 11.513, "b": 10.565, "c": 6.351, "beta": 97.59}, "sites": [["Mn", "4e", 0, 0.0895, 0.25], ["Ga", "8f", 0.1827, 0.4074, 0.2937], ["Al", "4e", 0, 0.7428, 0.25], ["S", "8f", 0.1138, 0.0858, 0.6346], ["S", "8f", 0.1185, 0.2364, 0.098], ["S", "8f", 0.1281, 0.4089, 0.6247]], "relaxed_in": "r²SCAN", "starting_structure": "a calculated one from the Alexandria database"}, "values": {"gap_slope_with_pressure_meV_per_GPa": -6.3, "gap_slope_with_log_volume_eV": 0.51, "least_direct_gap_slope_with_log_volume_eV": 0.97, "log_moment_slope_with_log_volume": 0.47, "hydrostatic_bulk_modulus_GPa": 80.2}, "ground_state": {"method": "r²SCAN", "program": "dft", "energy_above_hull_meV_per_atom": 66, "band_gap_eV": 0.34, "magnetic_order": "antiferromagnetic"}, "notes_on_the_results": {"notes": ["With 1% less and more volume (steps of 0.01 in ln V), and the shape and atoms relaxed, in the same magnetic order, the pressure changes by +0.82 and −0.79 GPa, which is a bulk modulus of 80.2 GPa. Each 1% of volume changes a by 0.36%, b by 0.31% and c by 0.33%, and the angles too.", "The r²SCAN gap changes by −5 meV when squeezed and by +5 meV when stretched, so dE/d ln V is 0.51 eV and dE/dP is −6.3 meV per GPa.", "The least direct gap changes by −10 meV when squeezed and by +9 meV when stretched, so its dE/d ln V is 0.97 eV and its dE/dP is −12.2 meV per GPa.", "The integral of the spin density's size, which is 0.45 μB per atom, changes by −0.47% when squeezed and by +0.47% when stretched, so d ln m/d ln V is 0.47.", "A slope of under 1 eV in the volume is within the method's error, so even its sign is unsure.", "The remaining notes are on the crystal's structure and ground state.", "Without a U, the gap in r²SCAN of a compound with moments on an open d shell can be several times too narrow."]}, "run_times": {"this_property": ["r²SCAN relaxation in a fixed cell, 7 runs (40 atoms, 54 k-points, spin-polarised): from 18 s (1 step) to 92 s (5 steps) on 16 vCPUs, summing to 7.0 min.", "r²SCAN single point with band energies, 3 runs (40 atoms, 54 k-points, bands at 56 k-points, spin-polarised): 61 s to 1.8 min each on 16 vCPUs, summing to 4.0 min.", "Together these used 2.9 vCPU-hours."]}}